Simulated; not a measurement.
{"material": "TaIr on BeTe(110)", "family": "metallic compounds on III–V and II–VI semiconductors", "design": {"semiconductor": "BeTe", "face": "(110)", "contact": "TaIr"}, "name": "TaIr on BeTe(110)", "semiconductor": "BeTe", "semiconductor_face": "(110)", "contact": "TaIr", "contact_structure": "relaxed from COD 1523600", "contact_space_group": "Pmma", "spin": "none, so any magnetic order is left out", "terminating_element": null, "segregated_element": null, "method": "Periodic cells of alternating semiconductor and contact, each with two interfaces and its own orientation of the contact, which takes the strain. The learned potential PET-MAD chose each cell's endings and arrangement. Our DFT code then relaxed all but the semiconductor's middle in r²SCAN (PAW, 480 eV). A barrier joins r²SCAN's Fermi level to the bulk's HSE06 band edges through the electrostatic potential in that middle, with spin–orbit coupling in the valence edge. It and the interface energy are means of the cell's two interfaces. The interface energy is against the bulk semiconductor and the strained contact, whose strain energy is the learned potential's, at the chemical potentials given, which are in the middle of any range that is left free, and against the pure element for any added atoms. That with no reservoir has each cell at the potentials that favour it least, of those that the two crystals allow. A relaxation has settled once its forces are under 0.12 eV/Å and the next step promises under 0.03 eV, or once they are under 0.35 eV/Å and two steps have gained under 0.03 eV.", "check_against_measurements": {"summary": "This method failed its comparison with measurements on such contacts. Against 47 published barriers of cleanly laid contacts on III–V crystals, nearly all pure metals and two on an antimony-covered face, it was 0.30 eV off (root mean square), and 0.19 eV too low on average. The difference between two contacts on one crystal was 0.22 eV off, which is worse than the 0.17 eV of predicting none, though the difference between two semiconductors under one metal did beat that. These compounds, the ordered alloys and interface energies are unchecked. So these values are this method's, and aren't known to be a real contact's.", "properties": {}}, "notes": ["every interface is clean and at 0 K; the search lets the outer 3 to 4 Å of each crystal mix, which for a reactive metal can take up most or all of the contact, as that may be only 11 Å thick", "the search is short and can miss the lowest arrangement, and the barriers have no image lowering or band bending", "the k-mesh is shifted to leave out the zone's centre, so states at a band's very edge aren't sampled; a negative barrier means that the Fermi level lies in the band, and its size is rough", "VASP supplied the band edges' small steps from the k-mesh to the true extrema, and the spin–orbit shift", "the comparison with measurements above has no II–VI crystal; in a separate one, electron barriers on ZnS, ZnTe and CdTe were nearly 0.4 eV too low"], "caution": "Some of these results are doubtful; see the notes after them.", "electron_barrier_eV": 1.67, "hole_barrier_eV": 0.74, "hse06_band_gap_eV": 2.41, "interface_energy_J_per_m2": 1.51, "interface_energy_with_no_reservoir_J_per_m2": 1.77, "values_are": "means over the cells", "cells_without_a_result": 0, "barrier_standard_error_eV": 0.09, "barrier_standard_error_is": "from these cells' scatter", "chemical_potentials_against_the_elements_eV": {"Be": -0.47, "Te": -0.47, "Ta": -0.64, "Ir": -0.64}, "cells": [{"contact_face": "(100)", "contact_strains_percent": [2.5, 0.0], "area_angstrom2": 113.3, "formula": "Be65Ir48Ta47Te71", "electron_barrier_eV": 1.63, "hole_barrier_eV": 0.78, "interface_energy_J_per_m2": 1.54, "rough_electron_barriers_at_the_semiconductors_upper_and_lower_faces_from_the_field_in_its_middle_eV": [1.5, 1.75], "k_mesh": [6, 2, 1], "largest_force_eV_per_angstrom": 0.086, "relaxation_settled": true, "thickest_mixed_layer_angstrom": 0.0, "contact_atoms": 95, "contact_atoms_over_3.6_angstrom_from_the_semiconductors": 65, "structure_from_the_learned_potential": {"lattice_angstrom": [[0.0, 5.66, 0.0], [-20.012, 0.0, 0.0], [3.488, -1.612, 42.11]], "species": ["Ta", "Ta", "Ir", "Ta", "Ir", "Ir", "Ta", "Ir", "Ta", "Ta", "Ta", "Ta", "Ir", "Ir", "Ir", "Ir", "Ir", "Ir", "Ir", "Ir", "Ir", "Ir", "Ta", "Ir", "Ta", "Ir", "Ta", "Ta", "Ta", "Ta", "Ta", "Te", "Te", "Te", "Te", "Be", "Te", "Te", "Te", "Te", "Te", "Te", "Te", "Be", "Be", "Be", "Be", "Be", "Be", "Be", "Be", "Be", "Be", "Te", "Te", "Te", "Te", "Te", "Te", "Te", "Te", "Te", "Te", "Be", "Be", "Be", "Be", "Be", "Te", "Te", "Te", "Te", "Te", "Be", "Be", "Be", "Be", "Be", "Te", "Te", "Te", "Te", "Te", "Be", "Be", "Be", "Be", "Be", "Te", "Te", "Te", "Te", "Te", "Be", "Be", "Be", "Be", "Be", "Te", "Te", "Te", "Te", "Te", "Be", "Be", "Be", "Be", "Be", "Te", "Te", "Te", "Te", "Te", "Be", "Be", "Be", "Be", "Be", "Te", "Te", "Te", "Te", "Te", "Be", "Be", "Be", "Be", "Be", "Te", "Te", "Te", "Te", "Te", "Be", "Be", "Be", "Be", "Be", "Be", "Be", "Te", "Be", "Te", "Te", "Be", "Te", "Te", "Be", "Be", "Be", "Be", "Be", "Te", "Te", "Te", "Be", "Te", "Te", "Te", "Te", "Te", "Te", "Te", "Be", "Be", "Be", "Be", "Ir", "Ta", "Ta", "Ta", "Ir", "Ir", "Ta", "Ir", "Ta", "Ta", "Ir", "Ir", "Ta", "Ta", "Ir", "Ir", "Ir", "Ta", "Ir", "Ir", "Ir", "Ta", "Ta", "Ta", "Ir", "Ir", "Ir", "Ta", "Ir", "Ta", "Ta", "Ta", "Ta", "Ta", "Ta", "Ta", "Ta", "Ta", "Ta", "Ta", "Ir", "Ir", "Ir", "Ir", "Ir", "Ir", "Ir", "Ir", "Ir", "Ir", "Ir", "Ir", "Ir", "Ir", "Ir", "Ir", "Ta", "Ta", "Ta", "Ta", "Ta", "Ta", "Ta", "Ta"], "cartesian_positions_angstrom": [[-15.918, 5.397, -16.97], [-13.313, 1.292, -16.98], [-8.441, 1.067, -16.748], [-18.489, 3.949, -16.826], [-5.928, 2.545, -16.744], [-13.52, 4.134, -16.876], [-3.432, 1.094, -16.775], [-11.036, 5.445, -16.833], [-8.337, 3.968, -16.756], [-5.877, 5.336, -16.755], [-0.964, 2.571, -16.757], [-10.879, 2.78, -16.753], [-3.436, 3.946, -16.619], [-0.969, 5.435, -16.616], [-18.437, 1.16, -16.67], [-15.963, 2.673, -16.671], [-14.676, 0.698, -14.847], [-9.324, 2.572, -14.628], [-17.21, 4.95, -14.691], [-11.922, 1.49, -14.603], [-6.872, 4.016, -14.524], [-4.478, 5.754, -14.518], [-9.818, 5.445, -14.615], [-19.435, 2.922, -14.523], [-7.017, 1.292, -14.545], [-1.979, 1.552, -14.46], [-14.014, 3.268, -14.588], [-4.465, 2.772, -14.409], [-19.657, 0.269, -14.4], [-16.966, 1.915, -14.448], [-2.054, 4.39, -14.309], [-13.081, 5.407, -12.99], [-11.028, 3.219, -12.836], [-16.118, 3.708, -12.557], [-7.976, 5.296, -12.442], [-2.159, 2.572, -12.331], [-0.093, 4.194, -12.186], [-4.015, 4.364, -12.124], [-18.012, 1.434, -10.138], [-2.007, 1.399, -10.133], [-5.965, 1.555, -10.065], [-14.028, 1.545, -10.029], [-9.996, 1.48, -10.016], [-4.078, 5.751, -9.93], [-19.959, 5.735, -9.901], [-7.93, 0.202, -9.869], [-16.015, 0.322, -9.555], [-12.025, 0.389, -9.488], [-18.044, 2.766, -8.063], [-2.016, 2.819, -8.048], [-5.98, 2.814, -8.014], [-9.964, 2.844, -8.002], [-14.024, 2.846, -7.979], [-0.012, 4.219, -8.03], [-3.989, 4.25, -8.02], [-7.975, 4.255, -8.039], [-16.039, 4.213, -7.987], [-12.006, 4.225, -7.984], [-14.008, 1.415, -6.004], [-10.006, 1.415, -6.004], [-6.004, 1.415, -6.004], [-2.001, 1.415, -6.004], [-18.011, 1.415, -6.004], [-12.007, 0.0, -6.004], [-8.005, 0.0, -6.004], [-4.002, 0.0, -6.004], [0.0, 0.0, -6.004], [-16.009, 0.0, -6.004], [-12.007, 4.245, -4.002], [-8.005, 4.245, -4.002], [-4.002, 4.245, -4.002], [-20.012, 4.245, -4.002], [-16.009, 4.245, -4.002], [-10.006, 2.83, -4.002], [-6.004, 2.83, -4.002], [-2.001, 2.83, -4.002], [-18.011, 2.83, -4.002], [-14.008, 2.83, -4.002], [-10.006, 1.415, -2.001], [-6.004, 1.415, -2.001], [-2.001, 1.415, -2.001], [-18.011, 1.415, -2.001], [-14.008, 1.415, -2.001], [-8.005, 0.0, -2.001], [-4.002, 0.0, -2.001], [0.0, 0.0, -2.001], [-16.009, 0.0, -2.001], [-12.007, 0.0, -2.001], [-8.005, 4.245, 0.0], [-4.002, 4.245, 0.0], [-20.012, 4.245, 0.0], [-16.009, 4.245, 0.0], [-12.007, 4.245, 0.0], [-6.004, 2.83, 0.0], [-2.001, 2.83, 0.0], [-18.011, 2.83, 0.0], [-14.008, 2.83, 0.0], [-10.006, 2.83, 0.0], [-6.004, 1.415, 2.001], [-2.001, 1.415, 2.001], [-18.011, 1.415, 2.001], [-14.008, 1.415, 2.001], [-10.006, 1.415, 2.001], [-4.002, 0.0, 2.001], [0.0, 0.0, 2.001], [-16.009, 0.0, 2.001], [-12.007, 0.0, 2.001], [-8.005, 0.0, 2.001], [-4.002, 4.245, 4.002], [-20.012, 4.245, 4.002], [-16.009, 4.245, 4.002], [-12.007, 4.245, 4.002], [-8.005, 4.245, 4.002], [-2.001, 2.83, 4.002], [-18.011, 2.83, 4.002], [-14.008, 2.83, 4.002], [-10.006, 2.83, 4.002], [-6.004, 2.83, 4.002], [-2.001, 1.415, 6.004], [-18.011, 1.415, 6.004], [-14.008, 1.415, 6.004], [-10.006, 1.415, 6.004], [-6.004, 1.415, 6.004], [0.0, 0.0, 6.004], [-16.009, 0.0, 6.004], [-12.007, 0.0, 6.004], [-8.005, 0.0, 6.004], [-4.002, 0.0, 6.004], [-12.005, 4.26, 8.008], [-7.994, 4.259, 8.008], [-3.992, 4.234, 8.016], [-16.034, 4.241, 8.021], [-0.011, 4.221, 8.05], [-9.994, 2.868, 7.949], [-14.02, 2.86, 7.956], [-5.986, 2.835, 7.993], [-18.038, 2.81, 8.008], [-2.008, 2.794, 8.018], [-11.994, 5.765, 9.938], [-7.99, 5.718, 9.976], [-14.019, 1.407, 9.92], [-16.04, 5.686, 9.996], [-9.998, 1.483, 9.946], [-5.988, 1.407, 9.994], [-4.012, 5.563, 10.079], [-18.058, 1.364, 10.024], [-2.0, 1.347, 10.029], [-0.021, 5.57, 10.105], [-13.94, 2.976, 11.701], [-10.017, 3.062, 11.768], [-6.003, 2.888, 11.904], [-2.072, 2.854, 11.92], [-16.015, 4.164, 11.98], [-12.022, 4.438, 11.991], [-8.011, 4.354, 12.01], [-18.004, 2.764, 11.988], [-4.035, 4.205, 12.123], [-19.994, 4.163, 12.233], [-2.296, 1.17, 13.886], [-9.878, 1.847, 13.876], [-13.645, 1.953, 13.911], [-6.055, 1.342, 14.0], [-17.678, 1.23, 14.03], [-8.196, 5.673, 14.152], [-0.31, 5.451, 14.412], [-15.794, 3.829, 14.403], [-12.643, 4.595, 14.436], [-14.188, 3.745, 15.959], [-11.651, 2.14, 16.028], [-4.087, 1.06, 16.118], [-9.159, 3.635, 16.084], [-16.835, 2.63, 16.11], [-19.26, 1.089, 16.172], [-1.713, 2.556, 16.234], [-1.684, 5.267, 16.243], [-6.512, 5.162, 16.253], [-16.704, 5.375, 16.308], [-6.729, 2.528, 16.262], [-9.096, 0.736, 16.309], [-14.079, 0.717, 16.272], [-19.177, 3.876, 16.408], [-4.14, 3.83, 16.36], [-11.562, 4.921, 16.345], [-10.155, 2.612, 18.304], [-15.293, 2.486, 18.374], [-2.655, 1.267, 18.462], [-0.145, 2.615, 18.488], [-12.615, 1.137, 18.395], [-7.665, 1.278, 18.483], [-0.219, 5.501, 18.534], [-5.162, 2.692, 18.501], [-17.652, 4.028, 18.511], [-5.164, 5.552, 18.495], [-15.145, 5.336, 18.478], [-17.757, 1.192, 18.516], [-7.652, 4.05, 18.445], [-12.801, 3.906, 18.482], [-2.683, 4.135, 18.568], [-10.177, 5.447, 18.566], [-1.717, 2.533, 20.787], [-19.233, 3.922, 20.779], [-4.224, 1.122, 20.802], [-6.758, 5.344, 20.756], [-11.759, 2.52, 20.714], [-9.262, 3.908, 20.738], [-14.252, 1.098, 20.702], [-16.737, 5.334, 20.785], [-19.247, 1.088, 20.828], [-16.739, 2.477, 20.782], [-1.753, 5.38, 20.844], [-4.256, 3.963, 20.792], [-9.26, 1.131, 20.692], [-6.728, 2.522, 20.76], [-11.786, 5.355, 20.711], [-14.27, 3.897, 20.76], [-0.842, 3.876, 23.097], [-18.36, 5.295, 23.1], [-3.356, 2.477, 23.049], [-5.857, 1.077, 23.07], [-10.893, 4.008, 22.955], [-8.352, 5.392, 22.963], [-13.397, 2.477, 23.034], [-15.882, 1.048, 23.096], [-0.855, 1.081, 23.093], [-18.368, 2.496, 23.081], [-3.376, 5.29, 23.11], [-5.91, 3.884, 23.08], [-10.913, 1.177, 22.957], [-8.399, 2.518, 22.975], [-13.414, 5.37, 22.985], [-15.896, 3.904, 23.061]]}, "structure_relaxed_in_r2scan": {"lattice_angstrom": [[0.0, 5.66, 0.0], [-20.012, 0.0, 0.0], [3.593, -1.07, 42.144]], "species": ["Ta", "Ta", "Ir", "Ta", "Ir", "Ir", "Ta", "Ir", "Ta", "Ta", "Ta", "Ta", "Ir", "Ir", "Ir", "Ir", "Ir", "Ir", "Ir", "Ir", "Ir", "Ir", "Ta", "Ir", "Ta", "Ir", "Ta", "Ta", "Ta", "Ta", "Ta", "Te", "Te", "Te", "Te", "Be", "Te", "Te", "Te", "Te", "Te", "Te", "Te", "Be", "Be", "Be", "Be", "Be", "Be", "Be", "Be", "Be", "Be", "Te", "Te", "Te", "Te", "Te", "Te", "Te", "Te", "Te", "Te", "Be", "Be", "Be", "Be", "Be", "Te", "Te", "Te", "Te", "Te", "Be", "Be", "Be", "Be", "Be", "Te", "Te", "Te", "Te", "Te", "Be", "Be", "Be", "Be", "Be", "Te", "Te", "Te", "Te", "Te", "Be", "Be", "Be", "Be", "Be", "Te", "Te", "Te", "Te", "Te", "Be", "Be", "Be", "Be", "Be", "Te", "Te", "Te", "Te", "Te", "Be", "Be", "Be", "Be", "Be", "Te", "Te", "Te", "Te", "Te", "Be", "Be", "Be", "Be", "Be", "Te", "Te", "Te", "Te", "Te", "Be", "Be", "Be", "Be", "Be", "Be", "Be", "Te", "Be", "Te", "Te", "Be", "Te", "Te", "Be", "Be", "Be", "Be", "Be", "Te", "Te", "Te", "Be", "Te", "Te", "Te", "Te", "Te", "Te", "Te", "Be", "Be", "Be", "Be", "Ir", "Ta", "Ta", "Ta", "Ir", "Ir", "Ta", "Ir", "Ta", "Ta", "Ir", "Ir", "Ta", "Ta", "Ir", "Ir", "Ir", "Ta", "Ir", "Ir", "Ir", "Ta", "Ta", "Ta", "Ir", "Ir", "Ir", "Ta", "Ir", "Ta", "Ta", "Ta", "Ta", "Ta", "Ta", "Ta", "Ta", "Ta", "Ta", "Ta", "Ir", "Ir", "Ir", "Ir", "Ir", "Ir", "Ir", "Ir", "Ir", "Ir", "Ir", "Ir", "Ir", "Ir", "Ir", "Ir", "Ta", "Ta", "Ta", "Ta", "Ta", "Ta", "Ta", "Ta"], "cartesian_positions_angstrom": [[-15.923, 4.986, -16.819], [-13.384, 0.774, -16.882], [-8.457, 0.472, -16.668], [-18.412, 3.681, -16.894], [-5.966, 2.017, -16.684], [-13.526, 3.58, -16.945], [-3.436, 0.68, -16.952], [-11.064, 4.883, -16.884], [-8.538, 3.308, -16.874], [-6.019, 4.788, -16.869], [-0.904, 2.273, -16.919], [-11.018, 2.182, -16.867], [-3.488, 3.558, -16.626], [-1.029, 5.069, -16.65], [-18.528, 0.812, -16.755], [-15.978, 2.185, -16.811], [-14.844, 0.597, -14.693], [-9.519, 2.071, -14.682], [-17.395, 4.865, -14.62], [-11.933, 0.796, -14.608], [-7.122, 3.688, -14.652], [-4.766, 5.759, -14.723], [-9.976, 4.856, -14.626], [-19.67, 2.871, -14.692], [-7.201, 1.02, -14.419], [-2.196, 1.532, -14.669], [-14.038, 3.043, -14.606], [-4.588, 2.759, -14.385], [-19.852, 0.188, -14.439], [-17.169, 1.811, -14.585], [-2.219, 4.361, -14.237], [-13.465, 5.252, -12.798], [-11.436, 2.86, -13.042], [-16.294, 3.514, -12.646], [-8.094, 4.943, -12.442], [-1.572, 2.16, -12.626], [-0.164, 4.202, -12.202], [-4.224, 4.572, -12.31], [-18.034, 1.4, -10.092], [-1.983, 1.397, -10.201], [-6.008, 1.56, -10.091], [-14.019, 1.58, -9.972], [-9.984, 1.486, -10.016], [-4.085, 5.786, -10.005], [-19.998, 5.687, -9.893], [-7.964, 0.243, -9.716], [-16.003, 0.345, -9.52], [-12.01, 0.401, -9.476], [-18.042, 2.767, -8.055], [-2.015, 2.816, -8.083], [-5.972, 2.812, -8.031], [-9.971, 2.832, -8.002], [-14.016, 2.874, -7.951], [-0.016, 4.199, -8.009], [-3.991, 4.264, -8.07], [-7.974, 4.234, -7.996], [-16.036, 4.217, -7.974], [-11.997, 4.233, -7.974], [-14.008, 1.415, -6.004], [-10.006, 1.415, -6.004], [-6.004, 1.415, -6.004], [-2.001, 1.415, -6.004], [-18.011, 1.415, -6.004], [-12.007, 0.0, -6.004], [-8.005, 0.0, -6.004], [-4.002, 0.0, -6.004], [0.0, 0.0, -6.004], [-16.009, 0.0, -6.004], [-12.007, 4.245, -4.002], [-8.005, 4.245, -4.002], [-4.002, 4.245, -4.002], [-20.012, 4.245, -4.002], [-16.009, 4.245, -4.002], [-10.006, 2.83, -4.002], [-6.004, 2.83, -4.002], [-2.001, 2.83, -4.002], [-18.011, 2.83, -4.002], [-14.008, 2.83, -4.002], [-10.006, 1.415, -2.001], [-6.004, 1.415, -2.001], [-2.001, 1.415, -2.001], [-18.011, 1.415, -2.001], [-14.008, 1.415, -2.001], [-8.005, 0.0, -2.001], [-4.002, 0.0, -2.001], [0.0, 0.0, -2.001], [-16.009, 0.0, -2.001], [-12.007, 0.0, -2.001], [-8.005, 4.245, 0.0], [-4.002, 4.245, 0.0], [-20.012, 4.245, 0.0], [-16.009, 4.245, 0.0], [-12.007, 4.245, 0.0], [-6.004, 2.83, 0.0], [-2.001, 2.83, 0.0], [-18.011, 2.83, 0.0], [-14.008, 2.83, 0.0], [-10.006, 2.83, 0.0], [-6.004, 1.415, 2.001], [-2.001, 1.415, 2.001], [-18.011, 1.415, 2.001], [-14.008, 1.415, 2.001], [-10.006, 1.415, 2.001], [-4.002, 0.0, 2.001], [0.0, 0.0, 2.001], [-16.009, 0.0, 2.001], [-12.007, 0.0, 2.001], [-8.005, 0.0, 2.001], [-4.002, 4.245, 4.002], [-20.012, 4.245, 4.002], [-16.009, 4.245, 4.002], [-12.007, 4.245, 4.002], [-8.005, 4.245, 4.002], [-2.001, 2.83, 4.002], [-18.011, 2.83, 4.002], [-14.008, 2.83, 4.002], [-10.006, 2.83, 4.002], [-6.004, 2.83, 4.002], [-2.001, 1.415, 6.004], [-18.011, 1.415, 6.004], [-14.008, 1.415, 6.004], [-10.006, 1.415, 6.004], [-6.004, 1.415, 6.004], [0.0, 0.0, 6.004], [-16.009, 0.0, 6.004], [-12.007, 0.0, 6.004], [-8.005, 0.0, 6.004], [-4.002, 0.0, 6.004], [-12.001, 4.26, 8.002], [-7.993, 4.264, 8.004], [-3.993, 4.234, 8.002], [-16.029, 4.244, 8.017], [-0.008, 4.223, 8.044], [-9.989, 2.866, 7.958], [-14.015, 2.855, 7.971], [-5.991, 2.836, 7.994], [-18.033, 2.81, 8.016], [-2.003, 2.796, 8.019], [-11.975, 5.763, 9.942], [-7.99, 5.717, 9.985], [-14.006, 1.408, 9.937], [-16.031, 5.684, 10.007], [-9.988, 1.491, 9.956], [-5.993, 1.41, 9.984], [-4.013, 5.582, 10.056], [-18.056, 1.36, 10.021], [-1.999, 1.358, 10.02], [-0.02, 5.574, 10.109], [-13.91, 2.997, 11.706], [-10.014, 3.054, 11.802], [-6.014, 2.895, 11.887], [-2.08, 2.86, 11.934], [-16.003, 4.15, 11.966], [-12.002, 4.456, 11.99], [-8.005, 4.36, 12.02], [-18.006, 2.763, 11.987], [-4.051, 4.218, 12.076], [-19.997, 4.179, 12.236], [-2.303, 1.201, 13.831], [-9.778, 1.863, 13.929], [-13.619, 2.073, 13.976], [-6.011, 1.298, 14.03], [-17.679, 1.216, 14.039], [-8.158, 5.649, 14.217], [-0.341, 5.537, 14.44], [-15.89, 3.867, 14.413], [-12.609, 4.514, 14.513], [-14.286, 3.813, 16.011], [-11.624, 2.149, 16.019], [-4.06, 1.002, 16.07], [-9.126, 3.592, 16.142], [-16.824, 2.602, 16.121], [-19.258, 1.063, 16.174], [-1.644, 2.49, 16.201], [-1.68, 5.178, 16.297], [-6.458, 5.104, 16.233], [-16.65, 5.389, 16.352], [-6.648, 2.432, 16.349], [-9.09, 0.695, 16.392], [-13.998, 0.783, 16.302], [-19.134, 3.871, 16.352], [-4.114, 3.774, 16.429], [-11.583, 4.878, 16.412], [-10.148, 2.603, 18.347], [-15.324, 2.488, 18.391], [-2.651, 1.285, 18.44], [-0.147, 2.658, 18.477], [-12.617, 1.13, 18.457], [-7.684, 1.278, 18.527], [-0.198, 5.52, 18.549], [-5.126, 2.67, 18.564], [-17.65, 4.064, 18.494], [-5.13, 5.517, 18.477], [-15.121, 5.351, 18.49], [-17.784, 1.222, 18.511], [-7.6, 4.034, 18.428], [-12.829, 3.867, 18.518], [-2.64, 4.136, 18.625], [-10.219, 5.434, 18.616], [-1.659, 2.528, 20.791], [-19.19, 3.989, 20.763], [-4.171, 1.066, 20.814], [-6.708, 5.312, 20.743], [-11.682, 2.546, 20.742], [-9.205, 3.929, 20.717], [-14.19, 1.148, 20.722], [-16.695, 5.4, 20.758], [-19.214, 1.148, 20.804], [-16.696, 2.539, 20.747], [-1.707, 5.405, 20.842], [-4.192, 3.933, 20.828], [-9.225, 1.122, 20.722], [-6.679, 2.498, 20.782], [-11.762, 5.345, 20.75], [-14.241, 3.939, 20.787], [-0.816, 3.943, 23.08], [-18.317, 5.409, 23.061], [-3.309, 2.468, 23.068], [-5.817, 1.031, 23.042], [-10.848, 3.991, 23.002], [-8.322, 5.369, 22.995], [-13.295, 2.549, 23.038], [-15.8, 1.156, 23.043], [-0.831, 1.178, 23.086], [-18.346, 2.611, 23.018], [-3.338, 5.33, 23.119], [-5.856, 3.917, 23.08], [-10.849, 1.118, 22.955], [-8.345, 2.544, 22.924], [-13.385, 5.373, 23.06], [-15.889, 3.997, 23.05]]}}, {"contact_face": "(100)", "contact_strains_percent": [3.7, -1.1], "area_angstrom2": 113.3, "formula": "Be61Ir73Ta72Te65", "electron_barrier_eV": 1.54, "hole_barrier_eV": 0.87, "interface_energy_J_per_m2": 1.68, "rough_electron_barriers_at_the_semiconductors_upper_and_lower_faces_from_the_field_in_its_middle_eV": [1.65, 1.43], "k_mesh": [6, 2, 1], "largest_force_eV_per_angstrom": 0.069, "relaxation_settled": true, "thickest_mixed_layer_angstrom": 0.3, "contact_atoms": 145, "contact_atoms_over_3.6_angstrom_from_the_semiconductors": 115, "structure_from_the_learned_potential": {"lattice_angstrom": [[0.0, 5.66, 0.0], [-20.012, 0.0, 0.0], [7.939, -0.033, 46.578]], "species": ["Ta", "Ta", "Ta", "Ir", "Ta", "Ta", "Ir", "Ir", "Ir", "Ta", "Ir", "Ta", "Ir", "Ta", "Ir", "Ir", "Ir", "Ir", "Ta", "Ir", "Ir", "Ir", "Ta", "Ir", "Ta", "Ta", "Ir", "Ta", "Ta", "Ta", "Ta", "Ir", "Be", "Be", "Be", "Te", "Ir", "Te", "Te", "Te", "Te", "Te", "Te", "Te", "Te", "Te", "Be", "Be", "Be", "Be", "Be", "Be", "Be", "Be", "Be", "Be", "Te", "Te", "Te", "Te", "Te", "Te", "Te", "Te", "Te", "Te", "Be", "Be", "Be", "Be", "Be", "Te", "Te", "Te", "Te", "Te", "Be", "Be", "Be", "Be", "Be", "Te", "Te", "Te", "Te", "Te", "Be", "Be", "Be", "Be", "Be", "Te", "Te", "Te", "Te", "Te", "Be", "Be", "Be", "Be", "Be", "Te", "Te", "Te", "Te", "Te", "Be", "Be", "Be", "Be", "Be", "Te", "Te", "Te", "Te", "Te", "Be", "Be", "Be", "Be", "Be", "Te", "Te", "Te", "Te", "Te", "Be", "Be", "Be", "Be", "Be", "Te", "Te", "Te", "Te", "Te", "Be", "Be", "Be", "Be", "Be", "Be", "Be", "Be", "Be", "Be", "Te", "Te", "Te", "Te", "Te", "Te", "Te", "Te", "Te", "Te", "Be", "Be", "Be", "Ir", "Ir", "Ir", "Ta", "Ir", "Ta", "Ir", "Ta", "Ir", "Ta", "Ta", "Ta", "Ir", "Ir", "Ta", "Ta", "Ir", "Ir", "Ta", "Ta", "Ir", "Ir", "Ir", "Ta", "Ta", "Ir", "Ta", "Ta", "Ta", "Ir", "Ir", "Ta", "Ta", "Ta", "Ta", "Ta", "Ta", "Ta", "Ta", "Ta", "Ir", "Ir", "Ir", "Ir", "Ir", "Ir", "Ir", "Ir", "Ir", "Ir", "Ir", "Ir", "Ir", "Ir", "Ir", "Ir", "Ta", "Ta", "Ta", "Ta", "Ta", "Ta", "Ta", "Ta", "Ta", "Ta", "Ta", "Ta", "Ta", "Ta", "Ta", "Ta", "Ir", "Ir", "Ir", "Ir", "Ir", "Ir", "Ir", "Ir", "Ta", "Ta", "Ta", "Ta", "Ta", "Ta", "Ta", "Ta", "Ir", "Ir", "Ir", "Ir", "Ir", "Ir", "Ir", "Ir", "Ir", "Ir", "Ir", "Ir", "Ir", "Ir", "Ir", "Ir", "Ta", "Ta", "Ta", "Ta", "Ta", "Ta", "Ta", "Ta"], "cartesian_positions_angstrom": [[-8.202, 2.336, -16.568], [-18.235, 5.313, -16.557], [-13.218, 4.863, -16.498], [-0.73, 1.094, -16.515], [-8.204, 5.164, -16.544], [-3.214, 5.336, -16.483], [-5.695, 3.761, -16.476], [-15.79, 1.077, -16.509], [-15.768, 3.918, -16.5], [-13.219, 2.032, -16.466], [-5.723, 0.936, -16.45], [-18.21, 2.498, -16.482], [-0.767, 3.928, -16.463], [-3.199, 2.502, -16.421], [-10.738, 3.566, -16.421], [-10.76, 0.727, -16.42], [-7.567, 3.642, -14.347], [-7.65, 0.853, -14.316], [-10.178, 2.106, -14.302], [-17.641, 4.019, -14.283], [-2.573, 3.932, -14.236], [-2.552, 1.062, -14.234], [-15.16, 5.466, -14.294], [-12.699, 3.457, -14.215], [-15.275, 2.598, -14.287], [-0.151, 2.523, -14.275], [-17.709, 1.16, -14.245], [-0.143, 5.384, -14.28], [-5.257, 5.218, -14.154], [-5.256, 2.336, -14.142], [-10.141, 4.946, -14.125], [-12.591, 0.664, -14.112], [-13.323, 1.997, -12.478], [-18.066, 2.531, -12.383], [-2.109, 2.279, -12.343], [-8.146, 4.974, -12.176], [-4.148, 1.145, -12.053], [-11.904, 4.715, -12.033], [-4.053, 4.004, -11.939], [-16.078, 4.162, -11.961], [-0.163, 3.982, -11.794], [-10.028, 1.619, -10.095], [-18.01, 1.341, -10.116], [-13.985, 1.479, -10.087], [-6.054, 1.476, -10.014], [-1.996, 1.293, -9.958], [-15.975, 5.687, -9.974], [-19.989, 5.565, -9.922], [-8.092, 0.181, -9.862], [-4.107, 5.734, -9.837], [-11.951, 0.195, -9.79], [-17.99, 2.768, -8.052], [-10.002, 2.836, -8.003], [-13.998, 2.858, -8.018], [-2.006, 2.813, -7.994], [-5.997, 2.848, -7.989], [-16.012, 4.238, -8.019], [-8.01, 4.261, -8.015], [-11.999, 4.257, -7.986], [-4.0, 4.212, -7.984], [-19.991, 4.181, -7.964], [-14.008, 1.415, -6.004], [-10.006, 1.415, -6.004], [-6.004, 1.415, -6.004], [-2.001, 1.415, -6.004], [-18.011, 1.415, -6.004], [-12.007, 0.0, -6.004], [-8.005, 0.0, -6.004], [-4.002, 0.0, -6.004], [0.0, 0.0, -6.004], [-16.009, 0.0, -6.004], [-12.007, 4.245, -4.002], [-8.005, 4.245, -4.002], [-4.002, 4.245, -4.002], [-20.012, 4.245, -4.002], [-16.009, 4.245, -4.002], [-10.006, 2.83, -4.002], [-6.004, 2.83, -4.002], [-2.001, 2.83, -4.002], [-18.011, 2.83, -4.002], [-14.008, 2.83, -4.002], [-10.006, 1.415, -2.001], [-6.004, 1.415, -2.001], [-2.001, 1.415, -2.001], [-18.011, 1.415, -2.001], [-14.008, 1.415, -2.001], [-8.005, 0.0, -2.001], [-4.002, 0.0, -2.001], [0.0, 0.0, -2.001], [-16.009, 0.0, -2.001], [-12.007, 0.0, -2.001], [-8.005, 4.245, 0.0], [-4.002, 4.245, 0.0], [-20.012, 4.245, 0.0], [-16.009, 4.245, 0.0], [-12.007, 4.245, 0.0], [-6.004, 2.83, 0.0], [-2.001, 2.83, 0.0], [-18.011, 2.83, 0.0], [-14.008, 2.83, 0.0], [-10.006, 2.83, 0.0], [-6.004, 1.415, 2.001], [-2.001, 1.415, 2.001], [-18.011, 1.415, 2.001], [-14.008, 1.415, 2.001], [-10.006, 1.415, 2.001], [-4.002, 0.0, 2.001], [0.0, 0.0, 2.001], [-16.009, 0.0, 2.001], [-12.007, 0.0, 2.001], [-8.005, 0.0, 2.001], [-4.002, 4.245, 4.002], [-20.012, 4.245, 4.002], [-16.009, 4.245, 4.002], [-12.007, 4.245, 4.002], [-8.005, 4.245, 4.002], [-2.001, 2.83, 4.002], [-18.011, 2.83, 4.002], [-14.008, 2.83, 4.002], [-10.006, 2.83, 4.002], [-6.004, 2.83, 4.002], [-2.001, 1.415, 6.004], [-18.011, 1.415, 6.004], [-14.008, 1.415, 6.004], [-10.006, 1.415, 6.004], [-6.004, 1.415, 6.004], [0.0, 0.0, 6.004], [-16.009, 0.0, 6.004], [-12.007, 0.0, 6.004], [-8.005, 0.0, 6.004], [-4.002, 0.0, 6.004], [-3.997, 4.245, 7.964], [-0.019, 4.243, 7.97], [-8.008, 4.217, 7.979], [-16.014, 4.241, 8.015], [-12.001, 4.196, 8.015], [-6.007, 2.855, 7.998], [-2.015, 2.833, 7.989], [-18.026, 2.858, 8.003], [-14.004, 2.794, 8.058], [-9.995, 2.743, 8.062], [-0.095, 0.197, 9.738], [-3.96, 0.173, 9.761], [-8.005, 5.685, 9.897], [-11.876, 5.655, 9.952], [-16.038, 5.705, 9.956], [-5.981, 1.444, 10.028], [-18.087, 1.478, 10.061], [-13.98, 1.333, 10.114], [-2.031, 1.605, 10.081], [-9.947, 1.386, 10.099], [-16.063, 4.073, 11.878], [-7.965, 4.125, 11.907], [-11.547, 4.044, 11.931], [-3.951, 4.66, 11.972], [-0.289, 4.821, 12.011], [-19.004, 2.105, 12.347], [-14.464, 2.249, 12.379], [-5.417, 1.936, 12.418], [-9.756, 4.011, 14.0], [-4.63, 0.596, 14.033], [-19.573, 0.733, 14.04], [-2.171, 4.837, 14.055], [-19.492, 3.544, 14.116], [-17.053, 2.272, 14.156], [-14.633, 3.9, 14.184], [-12.254, 2.516, 14.178], [-4.706, 3.373, 14.144], [-7.205, 5.494, 14.193], [-2.179, 1.994, 14.196], [-7.338, 2.627, 14.212], [-14.697, 1.03, 14.234], [-9.83, 1.157, 14.219], [-12.32, 5.406, 14.232], [-17.186, 5.142, 14.235], [-2.811, 0.656, 16.325], [-2.783, 3.492, 16.336], [-10.274, 5.349, 16.361], [-10.271, 2.529, 16.364], [-7.896, 3.95, 16.374], [-12.817, 3.896, 16.407], [-17.787, 3.703, 16.384], [-5.257, 1.962, 16.376], [-0.247, 2.283, 16.364], [-17.826, 0.894, 16.393], [-15.255, 2.487, 16.456], [-5.28, 4.792, 16.398], [-0.255, 5.113, 16.41], [-7.816, 1.104, 16.441], [-12.804, 1.078, 16.49], [-15.272, 5.31, 16.523], [-2.105, 4.991, 18.656], [-17.13, 5.118, 18.684], [-12.089, 5.262, 18.695], [-7.089, 5.277, 18.672], [-2.104, 2.16, 18.629], [-17.11, 2.286, 18.682], [-12.085, 2.441, 18.705], [-7.096, 2.456, 18.675], [-4.576, 0.792, 18.692], [-19.626, 0.825, 18.682], [-14.593, 0.983, 18.75], [-9.624, 1.039, 18.68], [-4.588, 3.622, 18.67], [-19.63, 3.653, 18.672], [-14.589, 3.807, 18.744], [-9.594, 3.869, 18.708], [-1.351, 0.82, 20.948], [-16.358, 0.88, 20.988], [-11.353, 0.988, 20.982], [-6.347, 0.965, 20.964], [-1.346, 3.646, 20.949], [-16.358, 3.709, 20.984], [-11.354, 3.82, 20.981], [-6.344, 3.794, 20.962], [-3.846, 5.094, 20.965], [-18.858, 5.082, 20.962], [-13.859, 5.201, 21.008], [-8.854, 5.252, 20.972], [-3.841, 2.266, 20.963], [-18.859, 2.253, 20.963], [-13.859, 2.372, 21.012], [-8.857, 2.418, 20.975], [-0.746, 5.082, 23.223], [-15.757, 5.086, 23.262], [-10.744, 5.21, 23.248], [-5.734, 5.244, 23.243], [-0.744, 2.252, 23.224], [-15.754, 2.256, 23.264], [-10.744, 2.38, 23.247], [-5.733, 2.413, 23.243], [-3.198, 0.858, 23.239], [-18.219, 0.846, 23.244], [-13.21, 0.955, 23.263], [-8.197, 0.992, 23.241], [-3.197, 3.687, 23.239], [-18.217, 3.675, 23.244], [-13.209, 3.784, 23.265], [-8.196, 3.822, 23.239], [-3.841, 5.098, 25.515], [-18.86, 5.09, 25.497], [-13.868, 5.203, 25.53], [-8.856, 5.243, 25.5], [-3.838, 2.268, 25.515], [-18.859, 2.26, 25.499], [-13.861, 2.372, 25.532], [-8.853, 2.413, 25.499], [-1.337, 0.828, 25.52], [-16.369, 0.889, 25.54], [-11.358, 0.988, 25.522], [-6.347, 0.959, 25.525], [-1.336, 3.656, 25.518], [-16.371, 3.716, 25.544], [-11.354, 3.817, 25.524], [-6.345, 3.789, 25.526], [-4.59, 0.807, 27.801], [-19.595, 0.842, 27.781], [-14.633, 0.982, 27.823], [-9.602, 1.023, 27.769], [-4.593, 3.639, 27.816], [-19.6, 3.678, 27.778], [-14.627, 3.803, 27.82], [-9.607, 3.846, 27.785], [-2.113, 5.017, 27.8], [-17.115, 5.136, 27.825], [-12.126, 5.257, 27.796], [-7.101, 5.251, 27.802], [-2.127, 2.185, 27.815], [-17.104, 2.304, 27.837], [-12.106, 2.434, 27.813], [-7.097, 2.422, 27.804]]}, "structure_relaxed_in_r2scan": {"lattice_angstrom": [[0.0, 5.66, 0.0], [-20.012, 0.0, 0.0], [8.09, -0.024, 46.545]], "species": ["Ta", "Ta", "Ta", "Ir", "Ta", "Ta", "Ir", "Ir", "Ir", "Ta", "Ir", "Ta", "Ir", "Ta", "Ir", "Ir", "Ir", "Ir", "Ta", "Ir", "Ir", "Ir", "Ta", "Ir", "Ta", "Ta", "Ir", "Ta", "Ta", "Ta", "Ta", "Ir", "Be", "Be", "Be", "Te", "Ir", "Te", "Te", "Te", "Te", "Te", "Te", "Te", "Te", "Te", "Be", "Be", "Be", "Be", "Be", "Be", "Be", "Be", "Be", "Be", "Te", "Te", "Te", "Te", "Te", "Te", "Te", "Te", "Te", "Te", "Be", "Be", "Be", "Be", "Be", "Te", "Te", "Te", "Te", "Te", "Be", "Be", "Be", "Be", "Be", "Te", "Te", "Te", "Te", "Te", "Be", "Be", "Be", "Be", "Be", "Te", "Te", "Te", "Te", "Te", "Be", "Be", "Be", "Be", "Be", "Te", "Te", "Te", "Te", "Te", "Be", "Be", "Be", "Be", "Be", "Te", "Te", "Te", "Te", "Te", "Be", "Be", "Be", "Be", "Be", "Te", "Te", "Te", "Te", "Te", "Be", "Be", "Be", "Be", "Be", "Te", "Te", "Te", "Te", "Te", "Be", "Be", "Be", "Be", "Be", "Be", "Be", "Be", "Be", "Be", "Te", "Te", "Te", "Te", "Te", "Te", "Te", "Te", "Te", "Te", "Be", "Be", "Be", "Ir", "Ir", "Ir", "Ta", "Ir", "Ta", "Ir", "Ta", "Ir", "Ta", "Ta", "Ta", "Ir", "Ir", "Ta", "Ta", "Ir", "Ir", "Ta", "Ta", "Ir", "Ir", "Ir", "Ta", "Ta", "Ir", "Ta", "Ta", "Ta", "Ir", "Ir", "Ta", "Ta", "Ta", "Ta", "Ta", "Ta", "Ta", "Ta", "Ta", "Ir", "Ir", "Ir", "Ir", "Ir", "Ir", "Ir", "Ir", "Ir", "Ir", "Ir", "Ir", "Ir", "Ir", "Ir", "Ir", "Ta", "Ta", "Ta", "Ta", "Ta", "Ta", "Ta", "Ta", "Ta", "Ta", "Ta", "Ta", "Ta", "Ta", "Ta", "Ta", "Ir", "Ir", "Ir", "Ir", "Ir", "Ir", "Ir", "Ir", "Ta", "Ta", "Ta", "Ta", "Ta", "Ta", "Ta", "Ta", "Ir", "Ir", "Ir", "Ir", "Ir", "Ir", "Ir", "Ir", "Ir", "Ir", "Ir", "Ir", "Ir", "Ir", "Ir", "Ir", "Ta", "Ta", "Ta", "Ta", "Ta", "Ta", "Ta", "Ta"], "cartesian_positions_angstrom": [[-8.266, 2.344, -16.583], [-18.351, 5.292, -16.51], [-13.332, 4.897, -16.463], [-0.864, 1.051, -16.542], [-8.308, 5.172, -16.553], [-3.338, 5.275, -16.588], [-5.828, 3.795, -16.487], [-15.887, 1.054, -16.485], [-15.944, 3.907, -16.434], [-13.34, 2.061, -16.474], [-5.858, 0.942, -16.466], [-18.29, 2.482, -16.405], [-0.88, 3.872, -16.52], [-3.282, 2.469, -16.483], [-10.876, 3.623, -16.467], [-10.912, 0.762, -16.461], [-7.697, 3.664, -14.386], [-7.771, 0.842, -14.352], [-10.264, 2.159, -14.392], [-17.776, 4.017, -14.04], [-2.648, 3.841, -14.244], [-2.776, 0.957, -14.346], [-15.257, 5.458, -14.241], [-12.759, 3.447, -14.195], [-15.347, 2.591, -14.251], [-0.292, 2.528, -14.275], [-17.795, 1.103, -14.23], [-0.348, 5.378, -14.314], [-5.364, 5.26, -14.148], [-5.377, 2.4, -14.193], [-10.219, 4.996, -14.162], [-12.665, 0.683, -14.089], [-13.429, 1.982, -12.446], [-17.936, 2.321, -12.365], [-2.337, 2.111, -12.481], [-8.146, 4.975, -12.177], [-4.437, 1.157, -12.184], [-11.972, 4.782, -12.068], [-3.964, 4.014, -11.919], [-15.943, 4.107, -11.903], [0.303, 4.099, -11.941], [-10.016, 1.617, -10.049], [-17.932, 1.348, -10.065], [-13.941, 1.451, -10.03], [-6.036, 1.428, -9.977], [-1.937, 1.328, -10.082], [-15.93, 5.667, -9.94], [-19.907, 5.617, -9.952], [-8.099, 0.168, -9.854], [-4.027, 5.71, -9.87], [-11.912, 0.186, -9.752], [-17.969, 2.798, -8.037], [-9.985, 2.835, -7.982], [-13.975, 2.856, -7.999], [-1.977, 2.79, -8.041], [-5.979, 2.864, -7.997], [-15.981, 4.234, -7.989], [-8.0, 4.258, -8.005], [-11.978, 4.248, -7.969], [-3.964, 4.218, -7.983], [-19.979, 4.198, -8.0], [-14.008, 1.415, -6.004], [-10.006, 1.415, -6.004], [-6.004, 1.415, -6.004], [-2.001, 1.415, -6.004], [-18.011, 1.415, -6.004], [-12.007, 0.0, -6.004], [-8.005, 0.0, -6.004], [-4.002, 0.0, -6.004], [0.0, 0.0, -6.004], [-16.009, 0.0, -6.004], [-12.007, 4.245, -4.002], [-8.005, 4.245, -4.002], [-4.002, 4.245, -4.002], [-20.012, 4.245, -4.002], [-16.009, 4.245, -4.002], [-10.006, 2.83, -4.002], [-6.004, 2.83, -4.002], [-2.001, 2.83, -4.002], [-18.011, 2.83, -4.002], [-14.008, 2.83, -4.002], [-10.006, 1.415, -2.001], [-6.004, 1.415, -2.001], [-2.001, 1.415, -2.001], [-18.011, 1.415, -2.001], [-14.008, 1.415, -2.001], [-8.005, 0.0, -2.001], [-4.002, 0.0, -2.001], [0.0, 0.0, -2.001], [-16.009, 0.0, -2.001], [-12.007, 0.0, -2.001], [-8.005, 4.245, 0.0], [-4.002, 4.245, 0.0], [-20.012, 4.245, 0.0], [-16.009, 4.245, 0.0], [-12.007, 4.245, 0.0], [-6.004, 2.83, 0.0], [-2.001, 2.83, 0.0], [-18.011, 2.83, 0.0], [-14.008, 2.83, 0.0], [-10.006, 2.83, 0.0], [-6.004, 1.415, 2.001], [-2.001, 1.415, 2.001], [-18.011, 1.415, 2.001], [-14.008, 1.415, 2.001], [-10.006, 1.415, 2.001], [-4.002, 0.0, 2.001], [0.0, 0.0, 2.001], [-16.009, 0.0, 2.001], [-12.007, 0.0, 2.001], [-8.005, 0.0, 2.001], [-4.002, 4.245, 4.002], [-20.012, 4.245, 4.002], [-16.009, 4.245, 4.002], [-12.007, 4.245, 4.002], [-8.005, 4.245, 4.002], [-2.001, 2.83, 4.002], [-18.011, 2.83, 4.002], [-14.008, 2.83, 4.002], [-10.006, 2.83, 4.002], [-6.004, 2.83, 4.002], [-2.001, 1.415, 6.004], [-18.011, 1.415, 6.004], [-14.008, 1.415, 6.004], [-10.006, 1.415, 6.004], [-6.004, 1.415, 6.004], [0.0, 0.0, 6.004], [-16.009, 0.0, 6.004], [-12.007, 0.0, 6.004], [-8.005, 0.0, 6.004], [-4.002, 0.0, 6.004], [-3.991, 4.249, 7.963], [-0.011, 4.249, 7.967], [-7.995, 4.226, 7.985], [-16.004, 4.243, 8.015], [-11.994, 4.202, 8.019], [-5.998, 2.86, 7.996], [-2.004, 2.849, 7.967], [-18.015, 2.859, 8.01], [-13.995, 2.794, 8.074], [-9.985, 2.757, 8.055], [-0.088, 0.197, 9.74], [-3.936, 0.19, 9.74], [-7.995, 5.688, 9.916], [-11.862, 5.66, 9.966], [-16.02, 5.698, 9.973], [-5.959, 1.446, 10.02], [-18.079, 1.469, 10.044], [-13.967, 1.328, 10.135], [-2.017, 1.617, 10.032], [-9.932, 1.399, 10.071], [-16.056, 4.044, 11.882], [-7.991, 4.101, 11.928], [-11.518, 4.07, 11.96], [-3.955, 4.766, 12.03], [-0.238, 4.869, 12.03], [-18.955, 2.106, 12.352], [-14.458, 2.248, 12.406], [-5.39, 1.959, 12.406], [-9.723, 3.996, 14.072], [-4.575, 0.668, 14.047], [-19.522, 0.747, 14.049], [-2.137, 4.935, 14.099], [-19.473, 3.556, 14.11], [-17.058, 2.312, 14.194], [-14.562, 3.929, 14.166], [-12.217, 2.577, 14.243], [-4.668, 3.41, 14.143], [-7.148, 5.456, 14.189], [-2.124, 2.081, 14.272], [-7.265, 2.618, 14.217], [-14.657, 1.03, 14.253], [-9.708, 1.131, 14.258], [-12.256, 5.428, 14.259], [-17.14, 5.159, 14.213], [-2.794, 0.733, 16.378], [-2.766, 3.575, 16.384], [-10.212, 5.309, 16.409], [-10.198, 2.486, 16.408], [-7.841, 3.92, 16.392], [-12.786, 3.896, 16.468], [-17.767, 3.716, 16.417], [-5.241, 2.024, 16.424], [-0.189, 2.268, 16.353], [-17.786, 0.888, 16.421], [-15.183, 2.512, 16.423], [-5.228, 4.861, 16.397], [-0.223, 5.101, 16.39], [-7.773, 1.069, 16.451], [-12.755, 1.072, 16.507], [-15.225, 5.334, 16.554], [-2.086, 5.017, 18.653], [-17.123, 5.098, 18.674], [-12.102, 5.242, 18.707], [-7.106, 5.317, 18.669], [-2.091, 2.188, 18.611], [-17.122, 2.264, 18.637], [-12.104, 2.421, 18.715], [-7.105, 2.497, 18.688], [-4.584, 0.837, 18.719], [-19.628, 0.833, 18.698], [-14.588, 0.969, 18.772], [-9.627, 1.003, 18.712], [-4.595, 3.668, 18.702], [-19.63, 3.661, 18.691], [-14.608, 3.782, 18.76], [-9.596, 3.838, 18.731], [-1.406, 0.854, 20.93], [-16.401, 0.879, 20.947], [-11.377, 0.951, 20.965], [-6.378, 0.925, 20.952], [-1.406, 3.684, 20.928], [-16.408, 3.705, 20.938], [-11.385, 3.783, 20.963], [-6.362, 3.756, 20.963], [-3.889, 5.164, 20.999], [-18.898, 5.093, 20.967], [-13.889, 5.159, 21.013], [-8.884, 5.154, 21.02], [-3.873, 2.337, 20.988], [-18.907, 2.265, 20.975], [-13.893, 2.336, 21.04], [-8.886, 2.317, 21.001], [-0.839, 5.154, 23.223], [-15.846, 5.096, 23.234], [-10.82, 5.195, 23.254], [-5.831, 5.167, 23.266], [-0.831, 2.326, 23.222], [-15.857, 2.27, 23.229], [-10.816, 2.369, 23.252], [-5.834, 2.335, 23.264], [-3.242, 0.916, 23.231], [-18.262, 0.861, 23.218], [-13.232, 0.916, 23.246], [-8.23, 0.918, 23.249], [-3.236, 3.74, 23.233], [-18.253, 3.692, 23.218], [-13.24, 3.748, 23.246], [-8.237, 3.75, 23.247], [-3.874, 5.171, 25.485], [-18.893, 5.095, 25.455], [-13.887, 5.165, 25.475], [-8.899, 5.148, 25.48], [-3.874, 2.339, 25.497], [-18.882, 2.268, 25.468], [-13.906, 2.333, 25.453], [-8.878, 2.318, 25.488], [-1.378, 0.862, 25.511], [-16.39, 0.886, 25.517], [-11.392, 0.95, 25.537], [-6.392, 0.925, 25.552], [-1.382, 3.691, 25.512], [-16.397, 3.711, 25.525], [-11.407, 3.772, 25.542], [-6.385, 3.758, 25.544], [-4.629, 0.84, 27.77], [-19.606, 0.848, 27.727], [-14.605, 0.95, 27.73], [-9.617, 0.992, 27.767], [-4.629, 3.672, 27.78], [-19.62, 3.686, 27.729], [-14.604, 3.768, 27.726], [-9.623, 3.816, 27.768], [-2.125, 5.023, 27.78], [-17.133, 5.134, 27.761], [-12.119, 5.222, 27.79], [-7.14, 5.285, 27.828], [-2.14, 2.19, 27.812], [-17.121, 2.301, 27.829], [-12.107, 2.393, 27.81], [-7.122, 2.468, 27.824]]}}, {"contact_face": "(100)", "contact_strains_percent": [5.3, -2.6], "area_angstrom2": 113.3, "formula": "Be57Ir72Ta71Te66", "electron_barrier_eV": 1.84, "hole_barrier_eV": 0.56, "interface_energy_J_per_m2": 1.31, "rough_electron_barriers_at_the_semiconductors_upper_and_lower_faces_from_the_field_in_its_middle_eV": [2.06, 1.63], "k_mesh": [4, 2, 1], "largest_force_eV_per_angstrom": 0.134, "relaxation_settled": false, "thickest_mixed_layer_angstrom": 0.8, "contact_atoms": 143, "contact_atoms_over_3.6_angstrom_from_the_semiconductors": 110, "structure_from_the_learned_potential": {"lattice_angstrom": [[-8.005, 5.66, 0.0], [-4.002, -11.32, 0.0], [2.283, -5.628, 48.492]], "species": ["Ta", "Ta", "Ta", "Ta", "Ta", "Ta", "Ta", "Ta", "Ir", "Ir", "Ir", "Ir", "Ir", "Ir", "Ir", "Ir", "Be", "Ir", "Ir", "Ir", "Ir", "Ir", "Ir", "Ir", "Ir", "Ta", "Ta", "Ta", "Ta", "Ta", "Ta", "Ta", "Te", "Te", "Te", "Te", "Te", "Te", "Te", "Te", "Te", "Te", "Te", "Be", "Be", "Be", "Be", "Be", "Be", "Be", "Be", "Be", "Be", "Te", "Te", "Te", "Te", "Te", "Te", "Te", "Te", "Te", "Te", "Be", "Be", "Be", "Be", "Be", "Te", "Te", "Te", "Te", "Te", "Be", "Be", "Be", "Be", "Be", "Te", "Te", "Te", "Te", "Te", "Be", "Be", "Be", "Be", "Be", "Te", "Te", "Te", "Te", "Te", "Be", "Be", "Be", "Be", "Be", "Te", "Te", "Te", "Te", "Te", "Be", "Be", "Be", "Be", "Be", "Te", "Te", "Te", "Te", "Te", "Be", "Be", "Be", "Be", "Be", "Te", "Te", "Te", "Te", "Te", "Be", "Be", "Be", "Be", "Be", "Te", "Te", "Te", "Te", "Te", "Be", "Be", "Be", "Be", "Be", "Be", "Be", "Be", "Be", "Be", "Te", "Te", "Te", "Te", "Te", "Te", "Te", "Te", "Te", "Te", "Be", "Ta", "Ta", "Ta", "Ta", "Ta", "Ta", "Ta", "Ta", "Ir", "Ir", "Ir", "Ir", "Ir", "Ir", "Ir", "Ir", "Ir", "Ir", "Ir", "Ir", "Ir", "Ir", "Ir", "Ir", "Ta", "Ta", "Ta", "Ta", "Ta", "Ta", "Ta", "Ta", "Ta", "Ta", "Ta", "Ta", "Ta", "Ta", "Ta", "Ta", "Ir", "Ir", "Ir", "Ir", "Ir", "Ir", "Ir", "Ir", "Ir", "Ir", "Ir", "Ir", "Ir", "Ir", "Ir", "Ir", "Ta", "Ta", "Ta", "Ta", "Ta", "Ta", "Ta", "Ta", "Ta", "Ta", "Ta", "Ta", "Ta", "Ta", "Ta", "Ta", "Ir", "Ir", "Ir", "Ir", "Ir", "Ir", "Ir", "Ir", "Ta", "Ta", "Ta", "Ta", "Ta", "Ta", "Ta", "Ta", "Ir", "Ir", "Ir", "Ir", "Ir", "Ir", "Ir", "Ir", "Ir", "Ir", "Ir", "Ir", "Ir", "Ir", "Ir", "Ir", "Ta", "Ta", "Ta", "Ta", "Ta", "Ta", "Ta", "Ta"], "cartesian_positions_angstrom": [[-7.432, 5.045, -18.373], [-10.445, -3.414, -18.344], [-3.957, 0.854, -18.321], [-4.916, -2.016, -18.325], [-5.948, -4.868, -18.303], [-9.47, -0.586, -18.326], [-8.429, 2.202, -18.346], [-7.0, -7.661, -18.251], [-1.149, 1.558, -18.138], [-2.126, -1.26, -18.143], [-7.651, -2.659, -18.076], [-6.659, 0.177, -18.024], [-4.13, -6.937, -17.944], [-3.135, -4.081, -17.958], [-5.663, 2.996, -17.973], [-8.664, -5.558, -17.964], [-1.659, 0.129, -16.28], [-4.349, -0.58, -16.198], [-10.947, -4.875, -16.164], [-9.732, -2.058, -16.104], [-3.08, 2.114, -16.1], [-5.562, -3.338, -16.113], [-8.031, 3.739, -16.146], [-9.053, 0.886, -16.1], [-6.19, -6.285, -16.055], [-8.193, -4.153, -15.837], [-2.576, -2.573, -15.838], [-4.608, -8.487, -15.804], [-7.077, -1.209, -15.822], [-3.645, -5.488, -15.622], [-6.142, 1.592, -15.67], [-5.158, 4.29, -15.515], [-7.252, 4.985, -13.888], [-3.068, -7.47, -13.724], [-4.181, -3.421, -13.756], [-4.313, 2.182, -13.742], [-7.425, -5.646, -13.7], [-7.79, 0.43, -13.723], [-2.005, -4.154, -10.161], [-1.99, 1.508, -10.165], [-9.998, -4.162, -10.169], [-6.001, 1.507, -10.138], [-5.999, -4.148, -10.127], [-8.011, 0.395, -9.521], [-3.989, 0.399, -9.52], [-3.998, -10.935, -9.535], [-4.0, -5.269, -9.518], [-8.002, -5.27, -9.522], [-1.999, -2.856, -8.062], [-10.002, -2.86, -8.067], [-5.999, -8.521, -8.065], [-6.0, -2.848, -8.049], [-6.0, 2.811, -8.05], [-3.998, -1.426, -8.001], [-8.003, -1.429, -8.002], [-3.998, -7.094, -8.003], [-8.0, 4.23, -8.002], [-7.999, -7.092, -8.002], [-6.004, -4.245, -6.004], [-6.004, 1.415, -6.004], [-2.001, -4.245, -6.004], [-6.004, -9.905, -6.004], [-10.006, -4.245, -6.004], [-4.002, 0.0, -6.004], [-8.005, -5.66, -6.004], [0.0, 0.0, -6.004], [-4.002, -5.66, -6.004], [-8.005, 0.0, -6.004], [-4.002, -1.415, -4.002], [-8.005, -7.075, -4.002], [-8.005, 4.245, -4.002], [-4.002, -7.075, -4.002], [-8.005, -1.415, -4.002], [-6.004, -8.49, -4.002], [-6.004, -2.83, -4.002], [-10.006, -2.83, -4.002], [-2.001, -2.83, -4.002], [-6.004, 2.83, -4.002], [-6.004, -9.905, -2.001], [-6.004, -4.245, -2.001], [-10.006, -4.245, -2.001], [-2.001, -4.245, -2.001], [-6.004, 1.415, -2.001], [-4.002, -5.66, -2.001], [-4.002, 0.0, -2.001], [-8.005, 0.0, -2.001], [-4.002, -11.32, -2.001], [-8.005, -5.66, -2.001], [-4.002, -7.075, 0.0], [-4.002, -1.415, 0.0], [-8.005, -1.415, 0.0], [-8.005, 4.245, 0.0], [-8.005, -7.075, 0.0], [-2.001, -2.83, 0.0], [-6.004, -8.49, 0.0], [-6.004, 2.83, 0.0], [-10.006, -2.83, 0.0], [-6.004, -2.83, 0.0], [-2.001, -4.245, 2.001], [-6.004, -9.905, 2.001], [-6.004, 1.415, 2.001], [-10.006, -4.245, 2.001], [-6.004, -4.245, 2.001], [-4.002, -11.32, 2.001], [-4.002, -5.66, 2.001], [-8.005, -5.66, 2.001], [-8.005, 0.0, 2.001], [-4.002, 0.0, 2.001], [-8.005, 4.245, 4.002], [-4.002, -7.075, 4.002], [-8.005, -7.075, 4.002], [-8.005, -1.415, 4.002], [-4.002, -1.415, 4.002], [-10.006, -2.83, 4.002], [-2.001, -2.83, 4.002], [-6.004, -2.83, 4.002], [-6.004, 2.83, 4.002], [-6.004, -8.49, 4.002], [-10.006, -4.245, 6.004], [-2.001, -4.245, 6.004], [-6.004, -4.245, 6.004], [-6.004, 1.415, 6.004], [-6.004, -9.905, 6.004], [-8.005, 0.0, 6.004], [-4.002, -11.32, 6.004], [-4.002, 0.0, 6.004], [-8.005, -5.66, 6.004], [-4.002, -5.66, 6.004], [-4.018, -1.459, 7.95], [-8.028, -7.068, 7.974], [-7.988, -1.448, 8.002], [-8.008, 4.25, 8.011], [-3.983, -7.062, 8.026], [-6.028, -8.458, 7.981], [-1.997, -2.814, 8.008], [-6.009, 2.808, 8.021], [-9.992, -2.862, 8.063], [-6.007, -2.899, 8.089], [-4.054, -11.014, 9.728], [-4.03, 0.119, 9.78], [-7.891, 0.125, 9.815], [-4.02, -5.532, 9.92], [-8.053, -5.595, 9.884], [-2.078, 1.558, 9.984], [-1.917, -4.219, 10.074], [-5.985, 1.493, 10.047], [-9.996, -4.181, 10.139], [-6.052, -4.258, 10.209], [-3.971, -1.644, 11.652], [-8.056, -1.134, 12.05], [-7.95, -7.302, 12.046], [-0.351, -0.645, 12.082], [-3.992, -6.922, 12.168], [-1.841, -2.816, 12.194], [-5.258, -3.512, 13.879], [-9.822, -2.117, 13.951], [-6.193, -6.261, 13.963], [-3.24, 2.169, 14.081], [-10.723, -4.93, 14.078], [-8.771, 0.721, 14.072], [-4.259, -0.678, 14.159], [-7.737, 3.389, 14.16], [-1.589, 0.1, 14.441], [-7.988, -4.178, 14.435], [-6.863, -1.404, 14.454], [-9.122, -6.972, 14.446], [-3.494, -5.561, 14.479], [-4.477, -8.476, 14.488], [-5.933, 1.45, 14.499], [-2.526, -2.829, 14.499], [-6.731, -7.75, 16.254], [-9.252, -0.724, 16.284], [-5.694, -4.913, 16.304], [-7.237, 4.96, 16.318], [-4.74, -2.174, 16.318], [-10.245, -3.528, 16.332], [-3.653, 0.722, 16.396], [-8.254, 2.074, 16.412], [-7.456, -2.793, 16.618], [-8.397, -5.608, 16.614], [-6.432, 0.028, 16.663], [-4.929, -9.878, 16.669], [-3.947, -7.033, 16.668], [-1.91, -1.391, 16.67], [-5.402, 2.868, 16.662], [-2.941, -4.22, 16.712], [-8.055, 0.428, 18.866], [-3.548, -0.985, 18.852], [-9.055, -2.394, 18.845], [-4.558, -3.799, 18.874], [-10.046, -5.216, 18.826], [-5.554, -6.609, 18.855], [-7.041, 3.269, 18.853], [-2.544, 1.877, 18.865], [-1.742, -3.102, 18.85], [-5.244, 1.139, 18.811], [-2.746, -5.941, 18.83], [-6.258, -1.693, 18.804], [-3.752, -8.753, 18.818], [-7.253, -4.504, 18.802], [-0.74, -0.275, 18.821], [-8.235, -7.333, 18.805], [-6.773, 1.558, 21.124], [-2.271, 0.144, 21.122], [-7.776, -1.278, 21.124], [-3.272, -2.685, 21.139], [-8.775, -4.111, 21.122], [-4.269, -5.52, 21.134], [-9.772, -6.928, 21.117], [-5.27, -8.345, 21.127], [-9.519, 0.859, 21.136], [-5.017, -0.557, 21.114], [-10.517, -1.979, 21.125], [-6.02, -3.386, 21.125], [-11.515, -4.802, 21.11], [-7.014, -6.212, 21.121], [-8.512, 3.691, 21.121], [-4.02, 2.278, 21.124], [-6.744, -0.122, 23.406], [-2.236, -1.543, 23.41], [-7.75, -2.962, 23.406], [-3.242, -4.375, 23.422], [-8.745, -5.802, 23.418], [-4.235, -7.2, 23.417], [-5.739, 2.698, 23.421], [-5.232, -10.028, 23.403], [-8.438, 2.067, 23.401], [-3.928, 0.648, 23.394], [-9.439, -0.77, 23.398], [-4.939, -2.18, 23.402], [-10.44, -3.606, 23.398], [-5.94, -5.015, 23.4], [-7.437, 4.892, 23.398], [-6.932, -7.843, 23.398], [-9.576, 0.869, 25.71], [-5.063, -0.526, 25.686], [-10.567, -1.954, 25.708], [-6.065, -3.382, 25.691], [-11.562, -4.783, 25.715], [-7.074, -6.219, 25.714], [-8.562, 3.696, 25.72], [-4.066, 2.296, 25.706], [-6.828, 1.602, 25.69], [-2.296, 0.18, 25.668], [-7.819, -1.24, 25.668], [-3.315, -2.646, 25.677], [-8.82, -4.076, 25.674], [-4.327, -5.487, 25.686], [-9.839, -6.895, 25.695], [-5.312, -8.315, 25.682], [-1.744, -3.082, 28.008], [-5.236, 1.137, 27.988], [-2.751, -5.933, 28.008], [-6.223, -1.71, 27.955], [-3.736, -8.769, 28.007], [-7.242, -4.519, 27.983], [-0.739, -0.272, 28.02], [-8.272, -7.332, 28.01], [-7.898, 0.503, 27.957], [-3.37, -0.86, 27.933], [-8.881, -2.305, 27.955], [-4.369, -3.707, 27.953], [-9.889, -5.112, 27.99], [-5.397, -6.558, 27.979], [-6.905, 3.346, 28.017], [-2.385, 1.952, 27.955]]}, "structure_relaxed_in_r2scan": {"lattice_angstrom": [[-8.005, 5.66, 0.0], [-4.002, -11.32, 0.0], [2.64, -5.931, 48.543]], "species": ["Ta", "Ta", "Ta", "Ta", "Ta", "Ta", "Ta", "Ta", "Ir", "Ir", "Ir", "Ir", "Ir", "Ir", "Ir", "Ir", "Be", "Ir", "Ir", "Ir", "Ir", "Ir", "Ir", "Ir", "Ir", "Ta", "Ta", "Ta", "Ta", "Ta", "Ta", "Ta", "Te", "Te", "Te", "Te", "Te", "Te", "Te", "Te", "Te", "Te", "Te", "Be", "Be", "Be", "Be", "Be", "Be", "Be", "Be", "Be", "Be", "Te", "Te", "Te", "Te", "Te", "Te", "Te", "Te", "Te", "Te", "Be", "Be", "Be", "Be", "Be", "Te", "Te", "Te", "Te", "Te", "Be", "Be", "Be", "Be", "Be", "Te", "Te", "Te", "Te", "Te", "Be", "Be", "Be", "Be", "Be", "Te", "Te", "Te", "Te", "Te", "Be", "Be", "Be", "Be", "Be", "Te", "Te", "Te", "Te", "Te", "Be", "Be", "Be", "Be", "Be", "Te", "Te", "Te", "Te", "Te", "Be", "Be", "Be", "Be", "Be", "Te", "Te", "Te", "Te", "Te", "Be", "Be", "Be", "Be", "Be", "Te", "Te", "Te", "Te", "Te", "Be", "Be", "Be", "Be", "Be", "Be", "Be", "Be", "Be", "Be", "Te", "Te", "Te", "Te", "Te", "Te", "Te", "Te", "Te", "Te", "Be", "Ta", "Ta", "Ta", "Ta", "Ta", "Ta", "Ta", "Ta", "Ir", "Ir", "Ir", "Ir", "Ir", "Ir", "Ir", "Ir", "Ir", "Ir", "Ir", "Ir", "Ir", "Ir", "Ir", "Ir", "Ta", "Ta", "Ta", "Ta", "Ta", "Ta", "Ta", "Ta", "Ta", "Ta", "Ta", "Ta", "Ta", "Ta", "Ta", "Ta", "Ir", "Ir", "Ir", "Ir", "Ir", "Ir", "Ir", "Ir", "Ir", "Ir", "Ir", "Ir", "Ir", "Ir", "Ir", "Ir", "Ta", "Ta", "Ta", "Ta", "Ta", "Ta", "Ta", "Ta", "Ta", "Ta", "Ta", "Ta", "Ta", "Ta", "Ta", "Ta", "Ir", "Ir", "Ir", "Ir", "Ir", "Ir", "Ir", "Ir", "Ta", "Ta", "Ta", "Ta", "Ta", "Ta", "Ta", "Ta", "Ir", "Ir", "Ir", "Ir", "Ir", "Ir", "Ir", "Ir", "Ir", "Ir", "Ir", "Ir", "Ir", "Ir", "Ir", "Ir", "Ta", "Ta", "Ta", "Ta", "Ta", "Ta", "Ta", "Ta"], "cartesian_positions_angstrom": [[-7.447, 4.962, -18.414], [-10.453, -3.433, -18.357], [-3.954, 0.814, -18.353], [-4.94, -2.096, -18.37], [-6.004, -4.926, -18.382], [-9.505, -0.551, -18.314], [-8.505, 2.136, -18.375], [-7.008, -7.68, -18.296], [-1.193, 1.503, -18.205], [-2.111, -1.294, -18.252], [-7.692, -2.722, -18.137], [-6.713, 0.106, -18.074], [-4.151, -6.964, -17.973], [-3.22, -4.144, -17.944], [-5.649, 2.96, -17.976], [-8.635, -5.593, -17.98], [-1.672, 0.119, -16.307], [-4.446, -0.583, -16.272], [-11.02, -4.932, -16.227], [-9.752, -2.102, -16.144], [-3.133, 2.053, -16.174], [-5.65, -3.353, -16.176], [-8.091, 3.737, -16.182], [-9.164, 0.893, -16.09], [-6.185, -6.324, -16.098], [-8.228, -4.202, -15.833], [-2.603, -2.518, -15.927], [-4.681, -8.564, -15.864], [-7.16, -1.236, -15.857], [-3.731, -5.514, -15.61], [-6.247, 1.582, -15.708], [-5.149, 4.226, -15.538], [-7.28, 4.954, -13.957], [-3.087, -7.536, -13.794], [-4.26, -3.371, -13.846], [-4.33, 2.091, -13.823], [-7.395, -5.716, -13.745], [-7.865, 0.42, -13.764], [-1.995, -4.163, -10.15], [-2.006, 1.485, -10.149], [-9.992, -4.201, -10.142], [-6.014, 1.494, -10.134], [-5.983, -4.172, -10.112], [-8.01, 0.356, -9.528], [-4.006, 0.366, -9.533], [-4.006, -10.957, -9.539], [-3.983, -5.299, -9.519], [-7.984, -5.306, -9.524], [-2.001, -2.862, -8.055], [-10.0, -2.87, -8.06], [-5.996, -8.528, -8.057], [-5.997, -2.856, -8.042], [-6.006, 2.805, -8.046], [-3.996, -1.44, -7.992], [-8.003, -1.448, -7.986], [-3.995, -7.111, -7.988], [-8.008, 4.22, -7.997], [-8.0, -7.112, -7.989], [-6.004, -4.245, -6.004], [-6.004, 1.415, -6.004], [-2.001, -4.245, -6.004], [-6.004, -9.905, -6.004], [-10.006, -4.245, -6.004], [-4.002, 0.0, -6.004], [-8.005, -5.66, -6.004], [0.0, 0.0, -6.004], [-4.002, -5.66, -6.004], [-8.005, 0.0, -6.004], [-4.002, -1.415, -4.002], [-8.005, -7.075, -4.002], [-8.005, 4.245, -4.002], [-4.002, -7.075, -4.002], [-8.005, -1.415, -4.002], [-6.004, -8.49, -4.002], [-6.004, -2.83, -4.002], [-10.006, -2.83, -4.002], [-2.001, -2.83, -4.002], [-6.004, 2.83, -4.002], [-6.004, -9.905, -2.001], [-6.004, -4.245, -2.001], [-10.006, -4.245, -2.001], [-2.001, -4.245, -2.001], [-6.004, 1.415, -2.001], [-4.002, -5.66, -2.001], [-4.002, 0.0, -2.001], [-8.005, 0.0, -2.001], [-4.002, -11.32, -2.001], [-8.005, -5.66, -2.001], [-4.002, -7.075, 0.0], [-4.002, -1.415, 0.0], [-8.005, -1.415, 0.0], [-8.005, 4.245, 0.0], [-8.005, -7.075, 0.0], [-2.001, -2.83, 0.0], [-6.004, -8.49, 0.0], [-6.004, 2.83, 0.0], [-10.006, -2.83, 0.0], [-6.004, -2.83, 0.0], [-2.001, -4.245, 2.001], [-6.004, -9.905, 2.001], [-6.004, 1.415, 2.001], [-10.006, -4.245, 2.001], [-6.004, -4.245, 2.001], [-4.002, -11.32, 2.001], [-4.002, -5.66, 2.001], [-8.005, -5.66, 2.001], [-8.005, 0.0, 2.001], [-4.002, 0.0, 2.001], [-8.005, 4.245, 4.002], [-4.002, -7.075, 4.002], [-8.005, -7.075, 4.002], [-8.005, -1.415, 4.002], [-4.002, -1.415, 4.002], [-10.006, -2.83, 4.002], [-2.001, -2.83, 4.002], [-6.004, -2.83, 4.002], [-6.004, 2.83, 4.002], [-6.004, -8.49, 4.002], [-10.006, -4.245, 6.004], [-2.001, -4.245, 6.004], [-6.004, -4.245, 6.004], [-6.004, 1.415, 6.004], [-6.004, -9.905, 6.004], [-8.005, 0.0, 6.004], [-4.002, -11.32, 6.004], [-4.002, 0.0, 6.004], [-8.005, -5.66, 6.004], [-4.002, -5.66, 6.004], [-4.003, -1.43, 7.946], [-8.033, -7.101, 7.956], [-7.976, -1.431, 8.025], [-8.026, 4.25, 8.024], [-3.972, -7.088, 8.002], [-6.009, -8.46, 7.968], [-2.01, -2.823, 8.035], [-6.036, 2.808, 8.021], [-9.967, -2.857, 8.04], [-5.984, -2.881, 8.071], [-4.035, -11.03, 9.744], [-4.019, 0.195, 9.757], [-7.897, 0.135, 9.873], [-4.021, -5.569, 9.869], [-8.014, -5.545, 9.761], [-2.03, 1.568, 9.97], [-1.977, -4.252, 10.142], [-6.004, 1.542, 10.062], [-9.964, -4.204, 10.081], [-6.018, -4.284, 10.159], [-4.086, -1.443, 11.581], [-7.944, -1.212, 12.153], [-7.873, -7.429, 12.148], [-0.204, -0.608, 12.252], [-3.931, -7.066, 12.27], [-2.395, -2.986, 12.284], [-5.149, -3.775, 14.161], [-9.635, -2.189, 14.086], [-6.111, -6.471, 14.05], [-3.11, 2.092, 14.18], [-10.578, -5.093, 14.229], [-8.601, 0.58, 14.206], [-4.088, -0.859, 14.206], [-7.647, 3.249, 14.257], [-1.586, -0.032, 14.509], [-7.937, -4.37, 14.536], [-6.676, -1.626, 14.51], [-9.031, -7.147, 14.546], [-3.372, -5.785, 14.605], [-4.27, -8.588, 14.589], [-5.785, 1.271, 14.583], [-2.362, -3.043, 14.558], [-6.637, -7.907, 16.408], [-9.16, -0.858, 16.425], [-5.605, -5.087, 16.44], [-7.165, 4.799, 16.424], [-4.622, -2.307, 16.446], [-10.132, -3.67, 16.483], [-3.57, 0.55, 16.514], [-8.165, 1.946, 16.559], [-7.385, -2.954, 16.682], [-8.304, -5.78, 16.702], [-6.35, -0.128, 16.702], [-4.848, -10.044, 16.715], [-3.858, -7.198, 16.785], [-1.829, -1.545, 16.737], [-5.316, 2.684, 16.737], [-2.843, -4.368, 16.806], [-8.004, 0.3, 18.887], [-3.517, -1.121, 18.871], [-9.014, -2.515, 18.869], [-4.543, -3.955, 18.906], [-10.028, -5.361, 18.846], [-5.52, -6.761, 18.919], [-7.019, 3.125, 18.869], [-2.49, 1.736, 18.897], [-1.726, -3.233, 18.96], [-5.188, 1.007, 18.875], [-2.697, -6.058, 18.937], [-6.211, -1.826, 18.861], [-3.71, -8.896, 18.893], [-7.22, -4.651, 18.879], [-0.693, -0.422, 18.882], [-8.207, -7.479, 18.901], [-6.764, 1.483, 21.127], [-2.256, 0.016, 21.128], [-7.731, -1.366, 21.144], [-3.325, -2.804, 21.191], [-8.805, -4.238, 21.112], [-4.28, -5.622, 21.204], [-9.806, -7.051, 21.163], [-5.216, -8.431, 21.174], [-9.504, 0.751, 21.209], [-4.982, -0.667, 21.136], [-10.484, -2.087, 21.166], [-5.996, -3.525, 21.153], [-11.485, -4.934, 21.144], [-7.002, -6.335, 21.182], [-8.499, 3.573, 21.195], [-3.981, 2.169, 21.17], [-6.676, -0.059, 23.326], [-2.326, -1.799, 23.419], [-7.801, -3.101, 23.265], [-3.196, -4.475, 23.544], [-8.793, -6.032, 23.419], [-4.108, -7.139, 23.477], [-5.628, 2.646, 23.488], [-5.233, -10.1, 23.304], [-8.405, 1.942, 23.469], [-3.849, 0.503, 23.417], [-9.344, -0.902, 23.444], [-5.015, -2.269, 23.513], [-10.406, -3.737, 23.47], [-5.986, -5.167, 23.511], [-7.494, 4.776, 23.544], [-6.852, -7.972, 23.446], [-9.459, 0.608, 25.736], [-4.766, -0.56, 25.698], [-10.27, -2.1, 25.745], [-5.854, -3.628, 25.667], [-11.275, -4.914, 25.727], [-6.974, -6.624, 25.736], [-8.447, 3.364, 25.714], [-3.864, 2.071, 25.747], [-6.68, 1.377, 25.78], [-1.971, -0.071, 25.574], [-7.439, -1.5, 25.524], [-3.299, -2.789, 25.886], [-8.537, -4.336, 25.603], [-4.296, -5.72, 25.906], [-9.778, -7.083, 25.891], [-5.068, -8.561, 25.659], [-1.414, -3.412, 27.985], [-4.897, 0.774, 28.01], [-2.432, -6.299, 28.033], [-5.746, -2.064, 27.837], [-3.345, -9.123, 27.967], [-6.774, -4.886, 27.819], [-0.261, -0.638, 27.838], [-7.97, -7.669, 28.061], [-7.636, -0.027, 27.909], [-2.902, -1.099, 28.055], [-8.472, -2.673, 27.952], [-3.961, -4.093, 28.206], [-9.399, -5.363, 28.139], [-5.11, -7.123, 28.099], [-6.553, 2.885, 28.13], [-2.063, 1.547, 27.98]]}}], "notes_on_the_results": {"notes": ["in cells 1 and 3 the two interfaces together are rich in the semiconductor's anions, as the search could choose among a face's endings and add atoms; a real contact with fewer to draw on could have another barrier", "the relaxation of cell 3 stopped before it had settled, so those values aren't a fully relaxed interface's", "the search could add or remove atoms at the chemical potentials given, as if from a reservoir, and the interface energy includes what that gained; had the two crystals been their only source, with pure elements left over, the same cells would give 1.77 J/m², or less if those elements reacted in turn"]}, "run_times": ["structure search with the learned potential PET-MAD, 3 runs (231 to 271 atoms): 1,462 to 2,012 s each on 16 vCPUs (AMD EPYC).", "r²SCAN relaxation in our DFT code, 3 runs (231 to 271 atoms): 729 to 1,969 s each on 60 vCPUs (AMD EPYC).", "r²SCAN single point in our DFT code (231 atoms): 1,435 s on 60 vCPUs (AMD EPYC).", "r²SCAN single point in our DFT code, 2 runs (266 to 271 atoms): 312 to 625 s each on 60 vCPUs (AMD EPYC, Intel Xeon)."]}